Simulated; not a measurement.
{"formula": "ScNi9Sn2", "space_group": "P4/mmm", "property": "Mössbauer parameters", "of": {"nucleus": "119Sn"}, "method": {"name": "r²SCAN", "program": "dft", "known_error": "In our tests its isomer shifts missed 27 measured ones by 0.12 mm/s on average, and its splittings were typically a quarter off, and too large for tin(II)."}, "notes": ["The parameters are for atoms at rest. Velocities are for the γ ray of 23.87 keV. The splitting has the sign of eQVzz, for the excited level's tabulated quadrupole moment Q of −132 mb (Stone, IAEA, INDC(NDS)-0833, 2021).", "The hyperfine field rests on the calculated magnetic order, leaves out its orbital and dipolar parts, and isn't given as a value. At Sb in Pd₂MnSb it was 15% too large (Phys. Rev. C 13, OSTI 7362589).", "The isomer shift is against CaSnO₃ or SnO₂, from the density at the nucleus by a straight line that is fitted to the measured shifts of 27 sites. How well it ranks similar crystals hasn't been tested.", "Spin–orbit coupling is left out, which can move the gradients at and beside Sn. In our tests it moved some heavy elements' by next to nothing, and Bi's in Bi₂Se₃ by over half.", "The gradients are those of the magnetic state, whose order, uneven filling of the orbitals or slight distortion can give a site a gradient or an asymmetry that the structure's symmetry forbids."], "caution": "The crystal's structure or ground state is in some doubt; see the notes after the results.", "structure": {"cell": {"a": 3.695, "c": 10.983}, "sites": [["Sc", "1a", 0, 0, 0], ["Ni", "1c", 0.5, 0.5, 0], ["Ni", "2e", 0, 0.5, 0.5], ["Ni", "2h", 0.5, 0.5, 0.3347], ["Ni", "4i", 0, 0.5, 0.1662], ["Sn", "2g", 0, 0, 0.3324]], "relaxed_in": "r²SCAN", "starting_structure": "a calculated one from the Alexandria database"}, "values": {"sites": {"Sn": {"isomer_shift_mm_per_s": 1.4, "quadrupole_splitting_mm_per_s": -0.03, "Vzz_1e21_V_per_m2": 0.37, "asymmetry": 0, "Vzz_axis": "along c", "contact_hyperfine_field_T": null}}}, "ground_state": {"method": "r²SCAN", "program": "dft", "energy_above_hull_meV_per_atom": 28, "magnetic_order": "ferromagnetic", "kind_of_order_is_decided_in_this_method": false}, "notes_on_the_results": {"notes": ["At Sn the calculation gives a contact hyperfine field of −0.4 T, counted as positive along the crystal's net spin moment.", "By Löwdin's projections, Sn's valence shell holds 1.47 s and 3.06 p electrons, of which the p orbital along the axis of Vzz holds 1.02 electrons, and the two across it 1.02 each on average. These counts move charge from anions to cations, so they compare only between sites with like neighbours, and to about 0.03 electron. In our tests an imbalance of under 0.2 electron followed the gradient poorly. In a few test crystals an s electron was worth about +3.6 mm/s of shift, and a p electron −0.4.", "The remaining notes are on the crystal's structure and ground state.", "The magnetic order is undecided, since the lowest states are too close to rank with confidence. DFT often gives a metal weak moments that the real one lacks, so this one's may not be real."]}, "run_times": {"this_property": ["r²SCAN single point with electric field gradients, 2 runs (12 atoms, spin-polarised): 44 s (588 k-points) and 79 s (1,152 k-points) on 16 vCPUs (AMD EPYC).", "r²SCAN single point (12 atoms, 784 k-points, spin-polarised): 72 s on 16 vCPUs (AMD EPYC).", "Together these used 52 vCPU-minutes."]}}